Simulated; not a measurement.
{"material": "amorphous TeO₂", "defect": "interstitial Li", "method": "These results are calculated by density functional theory, in the hybrid HSE06 unless a key names another functional. The film is modelled by 6 periodic cells, with no surface, which were chosen from 8 for a low energy and a wide gap. First the learned potential PET-MAD-S 1.6 quenched them from the melt at about 50 K/ps, with springs to keep hot anions from pairing. r²SCAN then aged each by keeping whichever of over 100 local disturbances lowered it, and r²SCAN+rVV10 relaxed it to zero stress. Plain r²SCAN then relaxed its atoms once more. Each site is a random hollow of a cell. The film only relaxes about the defect, and isn't melted or annealed with it, so an impurity that was there during growth may be bonded otherwise. The search can move the defect by a bond or more, and to another place at each charge. Our plane-wave PAW DFT code relaxed each charge at fixed volume and spin, first in r²SCAN (500 eV) from distorted starts and from the neighbouring charges' structures, and then in HSE06 (450 eV) from the best of those, at Γ. Spin–orbit coupling and zero-point motion are left out. Charged cells have Kumagai and Oba's correction, and vertical levels that of Gake et al., both in our own code, with the film's dielectric constants from perturbation theory in r²SCAN, at Γ in one to three of its cells.", "known_error": "In our tests, mostly on vacancies, H and main-group guests in oxides and nitrides, a site's thermodynamic level in HSE06 moved by 0.05 eV in VASP at the same structures (root mean square), by 0.2 in a cell four times as large, and by 0.2 with 60% more starts, which moved a mean of six sites by 0.1. Most hardly moved, and a few by 1 eV or more. Those starts moved HSE06's vertical levels by 0.4 eV, and formation energies in both HSE06 and r²SCAN by 0.2, apart from two sites in Si₃N₄. Where we compared them, HSE06's gaps of such cells lay from about 1.5 eV under measured ones (SiO₂ and AlN) to about 1 over (Nb₂O₅), so whether a level near an edge is in a real film's gap isn't settled.", "check_against_measurements": "In HSE06, eleven vertical levels in amorphous oxides were 0.9 eV from measured absorption, photoemission and detrapping energies (root mean square), which misses our bar of 0.6, though an absorption also has the attraction that these leave out. The error in a change was 1.2 eV, against 2.1 for predicting none. HSE06's thermodynamic levels in two silicate glasses failed against redox potentials in melts: under 80% of pairs were in order, and changes were worse than predicting none. A melt compensates each charge and these cells don't, and the errors follow the defect's charge, by about 1 eV for each unit.", "definitions": "A level is the Fermi level at which two relaxed charges are equal in energy, whatever barrier lies between them. A vertical level keeps the atoms of its first charge, and has no attraction between electron and hole. Each method's edges are its own highest filled and lowest empty levels of the same cell with nothing added. They can be tail states, and they and the film's own traps can lie on the miscoordinated atoms that a fast quench leaves. U is the level at which a charge gains an electron less that at which it loses one. It is given only at sites where every carrier is on or beside the defect, and the spin on the Li changes in both steps with no bond between anions made or broken, so its mean needn't be the difference of the mean levels. A carrier counts as spread if under about half of it lies in a sphere of 15 atoms' volume. So small a cell can't hold a shallow, hydrogen-like state. A state with no unpaired electron is spin-restricted. Each method has its own state of each charge, which is the lowest that it found, except that one with a spread carrier has to be 0.7 eV lower to count, and one with a carrier trapped elsewhere 0.5 eV. Charges that weren't tried can be lower, as the film itself can trap further carriers. A bond is any contact within 0.45 Å of the covalent radii's sum that no third atom bridges at over 80°. Formation energies have the Fermi level at the method's own valence edge, and exchange atoms with bcc Li. They leave out what the glass itself gained, where undoing the defect shows a gain. If the Li held all the change, its formal valence would be the charge.", "charges_tried": ["+1", "0"], "sites": 6, "levels": [{"charges": "+1/0", "above_valence_edge_in_hse06_ev": {"mean": 2.91, "standard_deviation": 0.26, "sites": 6}, "below_conduction_edge_in_hse06_ev": {"mean": 1.01, "standard_deviation": 0.26, "sites": 6}, "above_valence_edge_by_site_in_hse06_ev": [2.95, 3.11, 3.1, 2.41, 2.96, 2.93], "above_valence_edge_where_all_carriers_are_on_or_beside_the_defect_in_hse06_ev": {"mean": 3.1, "standard_deviation": 0.01, "sites": 2}, "above_valence_edge_in_r2scan_ev": {"mean": 2.34, "standard_deviation": 0.26, "sites": 6}, "notes_on_hse06": ["At 4 of the 6 sites a carrier lies mainly on the film's atoms beyond the defect's first neighbours at charge 0, in a trap that the film has anyway or that the defect made.", "At 2 of the 6 sites the spin changes on the atoms beside the Li, and hardly on the Li itself."]}], "vertical_levels": [{"from_charge": "0", "to_charge": "+1", "above_valence_edge_in_hse06_ev": {"mean": 1.53, "standard_deviation": 0.21, "sites": 2}, "below_conduction_edge_in_hse06_ev": {"mean": 2.39, "standard_deviation": 0.24, "sites": 2}, "above_valence_edge_by_site_in_hse06_ev": [null, 1.68, 1.38, null, null, null], "notes_on_hse06": ["At 4 of the 6 sites there is no value, as a carrier lay away from the defect, the orbital nearest the gap wasn't the defect's, the changed state wasn't found on it, or a calculation failed. The mean leaves such sites out."]}], "states_in_hse06": [{"charge": "+1", "sites_where_it_is_the_lowest_of_the_charges_tried_somewhere_in_the_gap": 6, "sites_by_unpaired_electrons": {"0": 6}, "bonds_of_the_added_Li": {"O": {"mean_number": 3.7, "mean_length_angstrom": 1.96}, "Te": {"mean_number": 0.2, "mean_length_angstrom": 2.84}}, "formation_energy_in_r2scan_ev": {"mean": -3.99, "standard_deviation": 0.28, "sites": 6}}, {"charge": "0", "sites_by_where_its_carriers_lie": {"some trapped elsewhere in the film": 4, "on or beside the defect": 2}, "sites_where_it_is_the_lowest_of_the_charges_tried_somewhere_in_the_gap": 6, "sites_by_unpaired_electrons": {"1": 6}, "sites_by_element_with_most_spin": {"Te": 6}, "the_guests_spin_and_bonds_are_of": "the 2 of these sites with no carrier elsewhere", "spin_on_the_added_Li_where_the_state_has_unpaired_electrons": {"mean": 0.01, "standard_deviation": 0.0, "sites": 2}, "bonds_of_the_added_Li": {"O": {"mean_number": 4.0, "mean_length_angstrom": 1.93}, "Te": {"mean_number": 0.5, "mean_length_angstrom": 2.77}}, "formation_energy_in_r2scan_ev": {"mean": -1.65, "standard_deviation": 0.47, "sites": 6}}], "film": {"cells": 6, "atoms_in_a_cell": {"O": 68, "Te": 34}, "atoms_of_all_its_cells_by_number_of_bonds_in_r2scan": {"O": {"1": 22, "2": 363, "3": 23}, "Te": {"3": 36, "4": 129, "5": 39}}, "density_in_r2scan_rvv10_g_per_cm3": 5.56, "static_dielectric_constant_in_r2scan": 26.13, "electronic_dielectric_constant_in_r2scan": 4.64, "gap_in_hse06_ev": 3.92, "gap_in_r2scan_ev": 3.1, "cells_found_to_trap_one_hole_stably_with_nothing_added_in_hse06": "6 of 6", "level_of_that_hole_above_valence_edge_in_hse06_ev": {"mean": 0.71, "standard_deviation": 0.07, "sites": 6}, "cells_found_to_trap_one_electron_stably_with_nothing_added_in_hse06": "6 of 6", "level_of_that_electron_above_valence_edge_in_hse06_ev": {"mean": 3.03, "standard_deviation": 0.13, "sites": 6}}, "run_times": ["a batch of r²SCAN relaxations in our DFT code, 62 runs (102 to 103 atoms): 14 to 886 s each on 16 vCPUs (AMD EPYC).", "a batch of HSE06 relaxations in our DFT code, 28 runs (102 to 103 atoms): 67 to 891 s each on 16 vCPUs (AMD EPYC).", "a batch of HSE06 single points in our DFT code, 2 runs (103 atoms): 45 to 48 s each on 16 vCPUs (AMD EPYC)."]}